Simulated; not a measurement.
{"formula": "IrCuIn2", "space_group": "Amm2", "property": "optical response and colour of a metal", "method": {"name": "r²SCAN", "program": "dft", "known_error": "In our tests on 21 metals, its reflectance near 633 nm missed the measured one by 4 percentage points in the median, but by 19 to 28 in copper, TiN and AuAl₂, and in an earlier test by 38 in VN."}, "notes": ["The spectrum is that of independent particles, without local fields or spin–orbit coupling. The free electrons' damping isn't calculated, but taken as 0.1 eV. The transitions between bands are smeared by 0.1 eV, and their lifetimes, which would smooth peaks and dips, are left out.", "A reflectance is a flat surface's at normal incidence, and the colour is that of its mirror reflection in daylight. They and ε are means over polarisations. The film is free-standing and has that mean ε, and the sunlight is AM1.5G. The sphere is far smaller than the wavelength, and a value for a range is a mean over photon energy.", "r²SCAN puts the filled d bands of Cu too high, so any transitions from them begin too low, in a true metal by some tenths of an eV.", "The lowest plasmon is taken as the first energy at which ε₁ rises through zero with an ε₂ under 2, or under 5 if that zero is sharp. The strongest peak of energy loss can lie far higher. Over 8 eV ε₁ often grazes zero, so the plasmon can be many eV wide, and another zero could have counted. Its energy hasn't been tested against measurement."], "structure": {"cell": {"a": 4.276, "b": 3.185, "c": 10.168}, "sites": [["Ir", "2a", 0, 0, 0], ["Cu", "2b", 0.5, 0, 0.1505], ["In", "2a", 0, 0, 0.7268], ["In", "2b", 0.5, 0, 0.4209]], "relaxed_in": "r²SCAN", "starting_structure": "a calculated one from the Alexandria database"}, "values": {"unscreened_plasma_energy_of_free_electrons_eV": 5.69, "least_unscreened_plasma_energy_over_polarisations_eV": 3.78, "polarisation_of_plasmon_and_onset": "along a", "lowest_plasmon_eV": 12.26, "interband_onset_eV": null, "reflectance_percent": {"450 nm": 52, "550 nm": 55, "633 nm": 59, "650 nm": 60}, "permittivity_at_633_nm": {"ε1": -1.6, "ε2": 17}, "interband_ε2": {"0.5 eV": 27, "0.75 eV": 31, "1 eV": 33, "1.25 eV": 27, "1.5 eV": 24, "2 eV": 17, "3 eV": 14, "5 eV": 10}, "plasmonic_quality_−ε1/ε2_at_633_nm": 0.09, "colour_CIELAB": {"L*": 80, "a*": 3, "b*": 4, "C*": 5}, "sunlight_absorbed_by_an_opaque_piece_percent": 38, "daylight_through_a_10_nm_film_percent": 27, "width_of_hyperbolic_range_eV": 0.0, "absorption_of_a_small_sphere_in_water_um2_per_um3": {"400 to 700 nm": 17, "700 to 1350 nm": 3.9}, "mean_interband_ε2_from_800_to_2500_nm": 29}, "ground_state": {"method": "r²SCAN", "program": "dft", "energy_above_hull_meV_per_atom": 121, "magnetic_order": "none"}, "notes_on_the_results": {"notes": ["The free electrons' plasma energy is 5.69 eV (7.8 along a, 3.8 along b and 4.7 along c). The plasmon is given for light polarised along a, where the crystal conducts best. That polarisation's ε₁ first rises through zero at 3.35 eV, but with an ε₂ of 8.4 that is too damped to count as a plasmon. The lowest zero that is sharp, or has little loss, is the plasmon at 12.26 eV.", "Up to 8 eV, the mean ε₂ of the transitions between bands has a local peak of 33 at 1.0 eV. For light polarised along a, the ε₂ of the transitions between bands is already over 1 at 0.3 eV, the lowest energy that is looked at, so no onset is given. A clear window, in which it stays under 1 just above the plasmon, is looked for only where the plasmon lies under 5 eV.", "At 633 nm, by axis, ε is −12 + 11i along a, 11 + 24i along b and −3.6 + 17i along c. Depending on the polarisation, it reflects 71% along a, 52% along b and 56% along c, a contrast of 19 points.", "The absorption of a small sphere of it in water has no strong, clear peak between 0.5 and 5 eV, but rises to 53 μm² per μm³ by 5 eV. The sphere's plasmon needs ε₁ near −3.5 and a small ε₂.", "From 0.60 eV to 2.67 eV, ε₁ is negative for one polarisation and positive for another, and that is the widest of several such stretches. But to count as hyperbolic it has to be larger in size than ε₂ in both, and no such range is 0.05 eV wide. Within that stretch it comes nearest at 0.91 eV, where ε is −59 + 32i along a, 16 + 26i along b and −0.73 + 52i along c."]}, "run_times": {"this_property": ["r²SCAN single point with independent-particle optics (4 atoms, 900 k-points, 450-point k-mesh for the optics, 59 bands, k·p interpolation between the k-points): 59 s on 4 vCPUs (AMD EPYC)."]}}